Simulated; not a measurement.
{"formula": "NaYTe4O10", "space_group": "P4_2/nbc", "property": "the gap and the moments in HISS, a hybrid with two range separations", "method": {"name": "a middle-range hybrid, starting from the crystal as relaxed in r²SCAN", "program": "dft", "run_in": "HISS", "in_general": "HISS has exact exchange only at middle range (Lucero et al., 2012). Spin–orbit coupling and zero-point motion are left out. Allowing for those, in our tests it usually beat HSE06 in main-group semiconductors above 1.5 eV (tetrahedral ones mostly within 0.3), copper and silver halides, and wide-gap ionic crystals, though there it stays too narrow. Narrower gaps were too wide, and transition-metal oxides' by up to 3 eV. The DFT code gives the levels and the moments, and our own scripts find the band edges among them.", "caveats": ["The authors of HISS fitted its three parameters partly to the band gaps of a small set of solids, and this crystal may have been among them."]}, "notes": ["The DFT code calculated the crystal as relaxed in r²SCAN, with no atom moved, in HISS, which has exact exchange only at middle range, on PBE: at most 36%, where two electrons are 0.8 Å apart, and none where they meet or are far apart."], "structure": {"origin_choice": 2, "cell": {"a": 8.987, "c": 13.429}, "sites": [["Na", "4c", 0.25, 0.25, 0.25], ["Y", "4a", 0.25, 0.25, 0], ["Te", "16k", 0.0343, 0.5574, 0.1208], ["O", "8j", 0.5473, 0.5473, 0.25], ["O", "16k", 0.0299, 0.1245, 0.9477], ["O", "16k", 0.0936, 0.1695, 0.3716]], "relaxed_in": "r²SCAN", "starting_structure": "a measured one from the Crystallography Open Database"}, "values": {"band_gap_by_HISS_in_eV": 5.18, "excess_of_the_least_direct_gap_over_the_band_gap_by_HISS_in_eV": 0}, "notes_on_the_results": {"notes": ["Band gap (HISS): 5.18 eV, direct, at Γ. The valence bands are as high at Z, to within 0.01 eV. r²SCAN's own gap is 3.74 eV, and direct."]}, "run_times": {"this_calculation": ["HISS single point with band energies (64 atoms, 8 k-points, bands at 4 k-points): 19 min on 32 vCPUs (Intel Xeon)."]}}